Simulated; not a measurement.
{"formula": "Nb6MnRu5", "space_group": "Immm", "property": "altermagnetism and spin splitting", "method": {"name": "r²SCAN", "program": "dft", "known_error": "Its classing of a given order agreed with a second analysis for all 137 antiferromagnets in our tests, so it is as sure as the calculated order and structure."}, "notes": ["The remaining notes are on the crystal's structure and ground state.", "r²SCAN can give a metal moments that are too large, or that the real one lacks, and can choose the wrong order."], "values": {"is_altermagnet": false, "largest_spin_moment_within_a_sphere_μB": 2.41}, "structure": {"cell": {"a": 4.448, "b": 6.249, "c": 13.509}, "sites": [["Nb", "4g", 0, 0.2407, 0], ["Nb", "8l", 0, 0.2559, 0.3381], ["Mn", "2b", 0, 0.5, 0.5], ["Ru", "2c", 0.5, 0.5, 0], ["Ru", "4i", 0, 0, 0.1759], ["Ru", "4j", 0.5, 0, 0.3335]], "relaxed_in": "r²SCAN", "starting_structure": "a calculated one from the Alexandria database"}, "ground_state": {"method": "r²SCAN", "program": "dft", "energy_above_hull_meV_per_atom": 93, "magnetic_order": "antiferromagnetic"}, "notes_on_the_results": {"notes": ["In the calculated order, spins are parallel out to 7.67 Å, and opposed in all of the Mn–Mn pairs at 7.77 Å and in none at 8.90 Å. The real crystal's pattern can be another.", "It isn't an altermagnet, since a translation takes one spin's atoms to the other's, which makes the two spins' bands the same at every k-point. None of the orders that were searched is one."]}}